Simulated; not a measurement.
{"formula": "HfTi3In4", "space_group": "Pmma", "property": "relaxed structure and formation energy", "method": {"name": "r²SCAN", "program": "dft", "known_error": "On alloys and other crystals with few anions or none in our tests, it missed measured formation enthalpies by 0.05 eV per atom and volumes by 1.5% on average. Its competing phases and elements may have used any of our builds. Put on one zero, their energies agreed within 0.13 meV per atom in nine of ten, but about one magnetic run in fifty ended in another state."}, "notes": ["A learned potential took the relaxation's first steps, and DFT finished it. No distortion of lower symmetry was looked for, except any that an order of spins or orbitals brings, so the crystal may be unstable against one.", "The values with spin–orbit coupling rest on a further run, with no atom moved and the spins started along c. All the others leave it out.", "The hull is built from a list of measured and predicted phases of these elements, in the same method. Most of those were relaxed by a learned potential and then loosely by DFT, which in a few left the potential's cell as it was.", "In our tests the cohesive energies of 22 transition metals missed by 0.4 eV per atom on average, and a compound carries its elements' errors in proportion.", "The states at the Fermi level are averaged over about 0.1 eV.", "A label such as Ti1 counts that element's sites, in the structure's order.", "The formation energy is relative to hcp Hf, ω-Ti (lower in r²SCAN than its usual form) and tetragonal In.", "Our list of phases has no other structure of this formula, so none was compared.", "r²SCAN can give a metal moments that are too large, or that the real one lacks, and can choose the wrong order."], "caution": "Some of these results are doubtful; see the notes after them.", "structure": {"cell": {"a": 9.869, "b": 6.087, "c": 5.294}, "sites": [["Hf", "2a", 0, 0, 0], ["Ti", "2b", 0, 0.5, 0], ["Ti", "2e", 0.25, 0, 0.3182], ["Ti", "2f", 0.25, 0.5, 0.3063], ["In", "4h", 0, 0.2546, 0.5], ["In", "4k", 0.25, 0.2536, 0.8294]], "relaxed_in": "r²SCAN", "before_relaxation": {"source": "a calculated one from the Alexandria database", "space_group": "Pmma", "cell": {"a": 9.878, "b": 6.128, "c": 5.265}, "sites": [["Hf", "2a", 0, 0, 0], ["Ti", "2b", 0, 0.5, 0], ["Ti", "2e", 0.25, 0, 0.3196], ["Ti", "2f", 0.25, 0.5, 0.3091], ["In", "4h", 0, 0.255, 0.5], ["In", "4k", 0.25, 0.2545, 0.8353]]}}, "values": {"formation_energy_eV_per_atom": -0.239, "energy_above_hull_meV_per_atom": 22, "cohesive_energy_eV_per_atom": 3.99, "band_gap_eV": 0.0, "states_at_fermi_level_per_eV_per_atom": 0.61, "unenhanced_sommerfeld_coefficient_mJ_per_K2_per_mol_of_atoms": 1.45, "density_g_per_cm3": 8.16, "volume_Å3_per_atom": 19.88, "magnetic_order": "antiferromagnetic", "kind_of_order_is_decided_in_this_method": true, "net_moment_μB_per_formula_unit": 0.0, "formation_energy_with_spin_orbit_eV_per_atom": -0.243, "band_gap_with_spin_orbit_eV": 0.0, "states_at_fermi_level_with_spin_orbit_per_eV_per_atom": 0.62, "dimensions_of_bonding": 3, "is_polar": false, "nearest_neighbours_Å": {"Ti–In": 2.94, "Ti–Ti": 2.95, "Hf–Ti": 2.99, "In–In": 2.99}, "neighbours": {"Hf": "4 Ti (2 at 2.99 and 2 at 3.04 Å) and 8 In (4 at 3.05 and 4 at 3.07 Å) [cuboctahedron]", "Ti1": "2 Ti at 2.95 Å, 8 In (4 at 3.03 and 4 at 3.04 Å) and 2 Hf at 3.04 Å [cuboctahedron]", "Ti2": "2 Hf at 2.99 Å, 8 In (2 at 3.01, 4 at 3.07 and 2 at 3.12 Å) and 2 Ti at 3.04 Å [anticuboctahedron]", "Ti3": "8 In (2 at 2.94, 4 at 3.06 and 2 at 3.15 Å) and 4 Ti (2 at 2.95 and 2 at 3.04 Å) [anticuboctahedron]", "In1": "4 In (1 at 2.99, 2 at 3.02 and 1 at 3.10 Å), 6 Ti (2 at 3.04, 2 at 3.06 and 2 at 3.07 Å) and 2 Hf at 3.07 Å [cuboctahedron]", "In2": "6 Ti at 2.94 to 3.15 Å, 4 In (1 at 3.00, 2 at 3.02 and 1 at 3.09 Å) and 2 Hf at 3.05 Å [anticuboctahedron]"}, "lowest_mixture_of_other_formulas": [{"formula": "TiIn", "space_group": "P4/mmm", "share_of_atoms": 0.75, "formation_energy_eV_per_atom": -0.263, "structure_is_from": "the Materials Project"}, {"formula": "HfIn", "space_group": "P4/mmm", "share_of_atoms": 0.25, "formation_energy_eV_per_atom": -0.257, "structure_is_by_analogy": true}], "energy_above_that_mixture_meV_per_atom": 22}, "notes_on_the_results": {"notes": ["In its magnetic order, a distortion shifts atoms by up to 0.02 Å, which is averaged out in the structure that is given."]}, "run_times": {"relaxation_and_ground_state": ["The learned potential PET-MAD, first guess at the structure, which DFT may not use (16 atoms): 12 s on 4 vCPUs (AMD EPYC).", "r²SCAN single point (16 atoms, 36 k-points, spin-polarised): 2.5 min on 4 vCPUs (Intel Xeon).", "r²SCAN single point, 10 runs (spin-polarised, light settings): from 57 s to 5.2 min (both of those: 32 atoms, 72 k-points) on 16 vCPUs, summing to 27 min.", "r²SCAN relaxation, 4 runs (spin-polarised): from 23 s (16 atoms, 120 k-points, 5 steps) to 71 s (32 atoms, 60 k-points, 4 steps) on 16 vCPUs (AMD EPYC), summing to 3.2 min.", "r²SCAN single point (16 atoms, 144 k-points, light settings): 12 s on 4 vCPUs (AMD EPYC).", "r²SCAN single point, 29 runs (spin-polarised): from 11 s to 3.9 min (both of those: 16 atoms, 144 k-points, light settings) on 16 vCPUs, summing to 23 min.", "r²SCAN single point with band energies (32 atoms, 144 k-points, bands at 126 k-points, spin-polarised): 2.3 min on 16 vCPUs (AMD EPYC).", "r²SCAN single point with density of states (32 atoms, 45 k-points, 360-point k-mesh for the density of states, spin-polarised): 96 s on 16 vCPUs (AMD EPYC).", "r²SCAN+SOC single point with density of states (32 atoms, 45 k-points, 360-point k-mesh for the density of states): 4.8 min on 16 vCPUs (AMD EPYC).", "Together these used 17 vCPU-hours."]}}